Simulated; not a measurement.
{"formula": "TaOsSb", "space_group": "F-43m", "property": "spin–orbit splittings at the band edges", "method": {"name": "r²SCAN with spin–orbit coupling", "program": "dft", "known_error": "In our tests on 11 semiconductors with no atom heavier than tellurium, r²SCAN's split-off energies were typically 5% under the measured ones (in Carrier and Wei, arXiv:cond-mat/0403409), while its gaps are usually too narrow, and its spin splittings have had only one test against measurement (Sakano et al., arXiv:1205.3005)."}, "notes": ["The bands, and so the gap, were made self-consistent with spin–orbit coupling, with no atom moved.", "Coordinates of k are in the reciprocal axes of the conventional cell."], "caution": "The crystal's structure or ground state is in some doubt; see the notes after the results.", "values": {"r²SCAN_gap_without_the_coupling_eV": 0.79, "r²SCAN_gap_with_the_coupling_eV": 0.71, "valence_top_at": "near k = (0.49, 0.49, 0.49)", "conduction_bottom_at": "X", "valence_spin_splitting_meV": 12, "valence_spin_splitting_coefficient_α_eV_Å": 0.24, "conduction_spin_splitting_meV": 0, "conduction_spin_splitting_coefficient_α_eV_Å": 0.08}, "structure": {"cell": {"a": 6.193}, "sites": [["Ta", "4a", 0, 0, 0], ["Os", "4c", 0.25, 0.25, 0.25], ["Sb", "4b", 0.5, 0.5, 0.5]], "relaxed_in": "r²SCAN", "starting_structure": "a calculated one from the Alexandria database"}, "ground_state": {"method": "r²SCAN", "program": "dft", "energy_above_hull_meV_per_atom": 0, "magnetic_order": "none"}, "notes_on_the_results": {"notes": ["Without the coupling, neither edge is a threefold level that lies clear of the other bands, so no split-off energy is given.", "Spins at the valence edge: the band's two branches lie 12 meV apart. The edge lies 0.024 Å⁻¹ from L, where time reversal makes them meet, and 2.4 meV higher than the band there. Near L they part by 2αk, with a linear coefficient α of 0.24 eV Å along [1 1 1] and next to nothing across it. The two branches carry next to no spin.", "Spins at the conduction edge: the band's two branches lie within 1 meV of each other. Near X they part by 2αk, with a linear coefficient α of 0.08 eV Å across [1 0 0] and next to nothing along it. The spins turn the opposite way to k as k goes round the point, in Dresselhaus's pattern. Their component along any one axis makes up at most 50% of their squared length, with each direction of k weighted by its splitting squared. The points that are equivalent to it, or nearly, have other axes, and over them all the share is 33%. Rashba's pattern makes up 0% of the spins' squared length, with the same weights.", "The remaining notes are on the crystal's structure and ground state.", "Without spin–orbit coupling, a narrow gap in r²SCAN of a compound of Sb, Te, Hg or Tl can be too wide as well as too narrow."]}, "run_times": {"this_property": ["r²SCAN+SOC single point with band energies (3 atoms, 6×6×6 k-mesh, with a search for the band edges over many further k-points): 7 s on 4 vCPUs (AMD EPYC)."]}}